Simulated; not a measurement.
{"formula": "Ta2Co2GaSb", "space_group": "I-42d", "property": "band gap under pressure", "method": {"name": "r²SCAN, from cells of slightly less and more volume with the shape and atoms relaxed, at 0 K", "program": "dft", "known_error": "In our tests of r²SCAN on nine mostly stiff crystals without moments, the gap's dE/d ln V was on average 1.0 eV from the measured one and its dE/dP 7 meV per GPa, though a soft crystal's error per GPa can be many times that."}, "notes": ["The slopes leave out spin–orbit coupling, which can change them.", "The remaining notes are on the crystal's structure and ground state.", "In an intermetallic compound, boride, carbide or silicide of a transition metal, the gap in r²SCAN can be too wide as well as too narrow."], "caution": "Some of these results are doubtful; see the notes after them.", "values": {"gap_slope_with_pressure_meV_per_GPa": 4.2, "gap_slope_with_log_volume_eV": -0.78, "least_direct_gap_slope_with_log_volume_eV": -0.78, "hydrostatic_bulk_modulus_GPa": 188}, "structure": {"cell": {"a": 5.809, "c": 11.577}, "sites": [["Ta", "8c", 0, 0, 0.2428], ["Co", "8d", 0.2501, 0.25, 0.125], ["Ga", "4a", 0, 0, 0], ["Sb", "4b", 0, 0, 0.5]], "relaxed_in": "r²SCAN", "starting_structure": "a calculated one from the Open Quantum Materials Database"}, "ground_state": {"method": "r²SCAN", "program": "dft", "energy_above_hull_meV_per_atom": 0, "band_gap_eV": 1.19, "band_gap_with_spin_orbit_eV": 1.14, "magnetic_order": "none"}, "notes_on_the_results": {"notes": ["With 2% less and more volume (steps of 0.02 in ln V), and the shape and atoms relaxed, the pressure changes by +3.93 and −3.59 GPa, which is a bulk modulus of 188 GPa. Each 1% of volume changes a by 0.33% and c by 0.34%.", "The r²SCAN gap changes by +15 meV when squeezed and by −16 meV when stretched, so dE/d ln V is −0.78 eV and dE/dP is 4.2 meV per GPa.", "The gap stays direct, so the least direct gap has nearly the same slope.", "A slope of under 1 eV in the volume is within the method's error, so even its sign is unsure."]}, "run_times": {"this_property": ["r²SCAN relaxation in a fixed cell, 5 runs (12 atoms, 200 k-points): from 9 s (1 step) to 13 s (3 steps) on 16 vCPUs (AMD EPYC), summing to 54 s.", "r²SCAN single point with band energies, 3 runs (12 atoms, 75 k-points, bands at 37 k-points): 14 to 15 s each on 4 vCPUs (AMD EPYC), summing to 44 s.", "Together these used 17 vCPU-minutes."]}}